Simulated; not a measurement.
{"film": "amorphous GeO₂", "guest": "Ga", "method": "Plane-wave PAW DFT in our DFT code, at Γ, in fixed periodic cells with one added atom of the guest. Many starts were proposed by a learned potential, and r²SCAN found every structure here, with a cutoff of 330 eV, coarse grids and a held total spin. Energies are single points at those structures, with a free spin and the program's search for lower electronic states, in r²SCAN, r²SCAN+rVV10 and PBEsol at 570 eV, and in HSE06 and DD-PBE0 at 510 eV. (The cutoffs are smooth, and the program's warnings quote their upper ends, 10% higher.) Another method may prefer another site, spin or path than r²SCAN's. DD-PBE0 is PBE0 with 1/ε∞ of exact exchange, here 0.4. A full shell with a wide gap was tested for a magnetic state only in r²SCAN. There is no spin–orbit coupling, and no thermal or zero-point term. A cell's highest filled and lowest empty Kohn–Sham levels are given where they lie at the guest, shifted for its images, which can put them outside the gap.", "cells": "The film is modelled by 6 periodic cells, with no surface, which were chosen from 11 for a low energy and a wide gap. First the learned potential PET-MAD-S 1.6 quenched them from the melt at a median rate of about 60 K/ps, with springs to keep hot anions from pairing. r²SCAN, in an earlier build of our DFT code, then aged each by keeping whichever of over 100 local disturbances lowered it, and r²SCAN+rVV10 relaxed it to zero stress. This record uses 2 of them.", "check_against_measurements": "We found no measured energy of solution or charge level to check these against. Ten ions' bonds in silica, two silicate glasses and As₂Se₃ were a mean of 3.7% from those in X-ray absorption, and mostly too long, which missed our mark of 3%. The measured ions have compensating charges nearby, which these lack, and six are in a glass of another composition.", "known_errors": "Cells scatter by a median 0.14 eV, and in 10 trials another seed's first search moved the stablest energy by a mean of 0.15 eV (each about 6% of a typical one), and at worst by 0.65 eV. In cells four times as large, 9 energies at charge +1 moved by a mean of 0.02 eV (about 1%), 16 at +2 by 0.10 eV (2%), and 10 at higher charges by 0.25 eV (5%), and at worst by 0.53 eV. About a tenth of charged sites have a potential that is centred away from the guest, and can be further off. VASP's r²SCAN, at the same structures, differed from 21 energies of solution by a mean of 0.04 eV (1.5%). A search twice as hard found a site over 0.1 eV lower for 16 of 81 charges, and ended that much higher for 3. Real films have rarer and deeper sites, and other defects, than a few small cells do, and their density may differ.", "film_alone": {"atoms_in_a_cell": {"Ge": 36, "O": 72}, "density_g_per_cm3": 3.45, "r²SCAN_permittivity_at_Γ_as_a_median_of_three_cells": {"static": 5.12, "optical": 2.5}, "gap_at_Γ_eV": {"r²SCAN": 4.08, "r²SCAN+rVV10": 4.04, "PBEsol": 3.39, "HSE06": 5.33, "DD-PBE0": 7.73}}, "definitions": "An energy of solution is that of moving one atom from its own crystal (orthorhombic (α) Ga, relaxed in each semilocal method on a dense mesh), or from the vacuum, to the lowest site found in a cell. Any electrons go to or from the middle of that method's gap. A real contact sets another Fermi level, and each eV higher adds the charge × 1 eV, so a negative energy needn't mean that the metal dissolves. A charge is the whole cell's, and needn't be the guest's oxidation state. Its images are corrected by Kumagai and Oba's scheme. Charges from 0 to +3 were tried. A learned potential relaxed over 100 starts in a cell, in its voids and its bonds, and at each charge r²SCAN relaxed the lowest few and some others. The guest replaces no atom, so a slow reaction with the film could end lower. A charge has values only if r²SCAN leaves no loose electron, hole or spin in the film in at least half of the cells, though the film's own bonds may take up or give a pair of electrons. A level under 0 or over the gap lies in a band. Two of the film's atoms count as bonded up to 0.33 Å over their covalent radii's sum, unless both are Si, Ge, B or P and they share two or more N, O or C neighbours. A bond is listed as broken or made only if their distance also changes by over 0.5 Å, and a metal's contacts with metals, Si or Ge aren't listed.", "stablest_charge_at_mid-gap": {"r²SCAN": "+1", "r²SCAN+rVV10": "+1", "PBEsol": "+1", "HSE06": "+1", "DD-PBE0": "+1"}, "its_mean_energy_of_solution_eV": {"from_its_crystal": {"r²SCAN": -1.29, "r²SCAN+rVV10": -1.4, "PBEsol": -1.37}, "from_the_free_atom": {"r²SCAN": -4.13, "r²SCAN+rVV10": -4.43, "PBEsol": -4.43, "HSE06": -4.02, "DD-PBE0": -4.2}}, "references'_moments_μB": {"the_free_atom": 1.0}, "mean_charge_levels_over_the_valence_edge_eV": {"r²SCAN": {"+3/+1": 1.07, "+1/0": 3.55}, "r²SCAN+rVV10": {"+3/+1": 1.08, "+1/0": 3.56}, "PBEsol": {"+3/+1": 0.79, "+1/0": 3.41}, "HSE06": {"+3/+1": 1.95, "+1/0": 4.52}, "DD-PBE0": {"+3/+1": 3.39, "+1/0": 6.0}}, "methods_agree_on": {"the_stablest_charge": true, "the_sign_from_its_crystal": true, "the_sign_from_the_free_atom": true}, "by_charge": {"0": {"mean_from_its_crystal_eV": {"r²SCAN": 0.22, "r²SCAN+rVV10": 0.14, "PBEsol": 0.34}, "mean_from_the_free_atom_eV": {"r²SCAN": -2.62, "r²SCAN+rVV10": -2.89, "PBEsol": -2.72, "HSE06": -2.17, "DD-PBE0": -2.06}, "r²SCAN_lowest_sites": {"cell 1": {"from_its_crystal_eV": 0.35, "film's_bonds_changed": {"broken": {"Ge–O": 2}}, "neighbours_Å": "O 1.79, O 1.79, O 1.88, O 1.92", "guest's_Bader_charge_e": 1.98, "cell's_moment_μB": 1.0, "guest's_Hirshfeld_moment_μB": 0.01, "atoms_within_3.6_Å_of_the_guest_xyz": "O -0.46 0.59 -1.63; O -0.93 0.48 1.45; O 1.87 -0.21 0.07; O 0.03 -1.92 -0.14; Ge 0.68 1.60 -2.44; Ge 1.90 -2.27 -0.52; Ge -0.65 -0.05 3.08; Ge -1.27 -2.91 0.54; O -2.65 -1.86 0.38; O 1.32 2.71 -1.25; O 0.72 -1.16 3.13; Ge 3.38 0.27 0.99; O 2.06 -1.88 -2.24"}, "cell 2": {"from_its_crystal_eV": 0.09, "film's_bonds_changed": {"broken": {"Ge–O": 1}}, "neighbours_Å": "O 1.84, O 1.96, O 2.01", "guest's_Bader_charge_e": 1.37, "cell's_moment_μB": 1.0, "guest's_Hirshfeld_moment_μB": 0.65, "highest_filled_level": {"over_the_film's_valence_edge_eV": 2.25, "share_on_the_guest": 0.53}, "atoms_within_3.6_Å_of_the_guest_xyz": "O 0.57 1.55 0.82; O 0.75 -1.42 1.13; O -1.55 -0.36 1.23; O 2.88 -0.83 -0.36; Ge -0.60 -1.52 2.60; Ge -2.36 1.15 1.60; O -2.48 1.92 0.04; Ge 2.46 -1.81 1.02; Ge 0.85 3.20 0.37; O 0.12 -0.11 3.46"}}}, "+1": {"mean_from_its_crystal_eV": {"r²SCAN": -1.29, "r²SCAN+rVV10": -1.4, "PBEsol": -1.37}, "mean_from_the_free_atom_eV": {"r²SCAN": -4.13, "r²SCAN+rVV10": -4.43, "PBEsol": -4.43, "HSE06": -4.02, "DD-PBE0": -4.2}, "r²SCAN_lowest_sites": {"cell 1": {"from_its_crystal_eV": -1.28, "charge_correction_in_that_eV": 0.31, "film's_bonds_changed": {"broken": {"Ge–O": 1}}, "neighbours_Å": "O 1.75, O 1.92, O 1.99, O 2.02, O 2.11", "guest's_Bader_charge_e": 2.02, "cell's_moment_μB": 0, "highest_filled_level": {"over_the_film's_valence_edge_eV": -0.46, "share_on_the_guest": 0.01}, "atoms_within_3.6_Å_of_the_guest_xyz": "O 0.43 1.34 -1.03; O -0.70 -1.79 0.07; O -1.85 0.38 0.62; O 0.07 -0.37 1.99; O 1.99 -0.60 0.36; Ge -1.69 -1.20 1.75; Ge 1.64 -1.17 2.06; Ge 0.26 1.95 -2.64; Ge -0.84 -3.31 -0.81; O 1.36 -1.23 -3.01; Ge -3.14 1.57 0.33; Ge 3.60 0.02 -0.09"}, "cell 2": {"from_its_crystal_eV": -1.29, "charge_correction_in_that_eV": 0.27, "film's_bonds_changed": {"broken": {"Ge–O": 2}, "made": {"Ge–O": 1}}, "neighbours_Å": "O 1.77, O 1.78, O 1.87, O 1.94", "guest's_Bader_charge_e": 2.0, "cell's_moment_μB": 0, "highest_filled_level": {"over_the_film's_valence_edge_eV": -0.0, "share_on_the_guest": 0.01}, "atoms_within_3.6_Å_of_the_guest_xyz": "O 1.62 -0.59 0.40; O -0.60 1.51 -0.75; O -1.22 -1.34 -0.45; O -1.22 0.36 1.47; Ge -2.52 -1.11 1.17; Ge -1.63 2.12 1.58; Ge 3.12 -0.74 -0.43; Ge -1.82 -1.95 -1.99; Ge -0.28 2.68 -1.96; O -0.29 3.22 1.50; O -1.21 -0.93 -3.25"}}}, "+2": {"mean_from_its_crystal_eV": {"r²SCAN": 0.11, "r²SCAN+rVV10": -0.02, "PBEsol": 0.02}, "mean_from_the_free_atom_eV": {"r²SCAN": -2.72, "r²SCAN+rVV10": -3.05, "PBEsol": -3.05, "HSE06": -2.85, "DD-PBE0": -3.23}, "r²SCAN_lowest_sites": {"cell 1": {"from_its_crystal_eV": 0.2, "charge_correction_in_that_eV": 1.12, "film's_bonds_changed": {"made": {"Ge–O": 1}}, "neighbours_Å": "O 2.00, O 2.02, O 2.02, O 2.16", "guest's_Bader_charge_e": 1.48, "cell's_moment_μB": 1.0, "guest's_Hirshfeld_moment_μB": 0.56, "highest_filled_level": {"over_the_film's_valence_edge_eV": 0.85, "share_on_the_guest": 0.51}, "lowest_empty_level": {"over_the_film's_valence_edge_eV": 2.13, "share_on_the_guest": 0.32}, "atoms_within_3.6_Å_of_the_guest_xyz": "O -0.12 1.82 0.81; O -0.72 -0.26 1.87; O 1.96 -0.38 0.35; O 0.50 -1.83 -1.04; O 0.76 2.21 -1.67; Ge 2.18 -2.00 -0.46; Ge -1.12 1.52 2.36; Ge 0.35 3.20 -0.29; Ge 3.39 0.58 0.90"}, "cell 2": {"from_its_crystal_eV": 0.03, "charge_correction_in_that_eV": 1.06, "film's_bonds_changed": {"made": {"Ge–O": 1}}, "neighbours_Å": "O 1.93, O 1.98, O 2.05", "guest's_Bader_charge_e": 1.43, "cell's_moment_μB": 1.0, "guest's_Hirshfeld_moment_μB": 0.62, "highest_filled_level": {"over_the_film's_valence_edge_eV": 0.16, "share_on_the_guest": 0.55}, "lowest_empty_level": {"over_the_film's_valence_edge_eV": 1.8, "share_on_the_guest": 0.46}, "atoms_within_3.6_Å_of_the_guest_xyz": "O -1.21 1.12 -0.99; O -0.80 0.42 1.77; O 1.61 1.28 -0.02; O 2.03 -0.61 -1.98; O 0.14 -2.05 2.09; O -0.59 -0.72 -2.93; Ge 2.72 0.88 -1.42; Ge -1.39 0.80 -2.77; Ge -1.05 2.17 2.18; Ge -0.68 -0.87 3.07; Ge 1.17 3.08 0.20; O 0.50 2.91 1.81; Ge -1.79 2.97 -0.61"}}}, "+3": {"mean_from_its_crystal_eV": {"r²SCAN+rVV10": 0.48, "PBEsol": 0.45}, "mean_from_the_free_atom_eV": {"r²SCAN+rVV10": -2.55, "PBEsol": -2.61, "HSE06": -2.58, "DD-PBE0": -3.26}, "r²SCAN_lowest_sites": {"cell 1": {"charge_correction_in_that_eV": 2.5, "film's_bonds_changed": "none", "neighbours_Å": "O 1.89, O 1.93, O 1.96, O 1.97, O 2.01", "guest's_Bader_charge_e": 2.04, "cell's_moment_μB": 0, "atoms_within_3.6_Å_of_the_guest_xyz": "O -0.59 1.59 0.84; O -1.47 -1.20 0.38; O 1.01 -0.42 1.62; O 1.00 -1.48 -0.83; O -0.07 0.73 -1.88; O 2.47 0.74 -0.13; Ge 2.60 -0.69 -1.17; O -2.52 1.14 -1.05; Ge 2.48 0.64 1.66; Ge -1.79 0.44 -2.52; Ge -1.92 2.48 -0.14; Ge -2.01 -2.32 -1.00; Ge 0.71 -1.94 2.56; Ge -2.24 -1.33 2.07; Ge 0.80 -3.23 -0.34; Ge 0.09 2.43 2.35; O -2.06 -1.28 -2.37; Ge 1.00 0.55 -3.38"}, "cell 2": {"charge_correction_in_that_eV": 2.51, "film's_bonds_changed": "none", "neighbours_Å": "O 1.86, O 1.95, O 1.98, O 1.98, O 2.01", "guest's_Bader_charge_e": 2.02, "cell's_moment_μB": 0, "atoms_within_3.6_Å_of_the_guest_xyz": "O 0.31 -1.82 0.16; O 1.61 1.07 -0.22; O -1.95 0.18 0.31; O 0.30 0.73 1.82; O -0.75 -0.05 -1.86; Ge -2.39 0.64 -1.43; Ge 1.55 1.97 1.42; Ge -1.31 -2.81 0.30; Ge 1.77 -2.37 1.24; O 2.88 -1.05 0.98; O 1.59 -0.86 -2.68; Ge 3.29 0.17 -0.22; Ge -0.03 -1.37 -3.01; O -2.45 -2.17 -0.83; Ge -2.95 0.56 1.80; O -1.72 -2.42 1.93"}}}}, "doubts": ["Some of these results are doubtful; see the notes after them."], "notes_on_the_results": {"doubts": ["At charge 0 in cell 1, in r²SCAN, r²SCAN+rVV10, PBEsol and HSE06, an electron lies in the film, away from the guest.", "At charge 0 in cell 1, in DD-PBE0, much of the spin lies in the film, away from the guest."]}, "run_times": ["the guest's starting places, by geometry alone, 2 runs: 9 to 10 s each on 4 vCPUs (AMD EPYC 9755).", "relaxations with a learned potential, and not DFT, 16 runs (109 atoms): 6 to 35 s each on one shared H100.", "relaxations at each charge, in r²SCAN at the searches' cutoff, in our DFT code, 2 runs (109 atoms): 79 to 84 s each on one H100.", "single points in r²SCAN, then r²SCAN+rVV10, then PBEsol, with the search for lower states, in our DFT code, 10 runs (108 to 109 atoms): 54 to 463 s each on 8 vCPUs (AMD EPYC, AMD EPYC 9755).", "single points in HSE06, then DD-PBE0, with the search for lower states, in our DFT code, 2 runs (108 atoms): 15 s each on one H200.", "single points in HSE06, then DD-PBE0, with the search for lower states, in our DFT code, 8 runs (109 atoms): 15 to 52 s each on one H100.", "relaxations of the film with the guest taken out, in r²SCAN at the searches' cutoff, in our DFT code, 2 runs (108 atoms): 856 to 1,260 s each on 4 vCPUs (AMD EPYC 9755).", "single points in r²SCAN, with the search for lower states, in our DFT code (108 atoms): 98 s on 8 vCPUs (AMD EPYC 9755).", "the free atom in r²SCAN, in our DFT code (1 atoms): 166 s on 8 vCPUs (AMD EPYC).", "the free atom in r²SCAN+rVV10, in our DFT code (1 atoms): 173 s on 8 vCPUs (AMD EPYC).", "the free atom in PBEsol, in our DFT code (1 atoms): 154 s on 8 vCPUs (AMD EPYC).", "the free atom in HSE06, in our DFT code (1 atoms): 164 s on 8 vCPUs (AMD EPYC).", "the free atom in DD-PBE0, in our DFT code (1 atoms): 355 s on 8 vCPUs (AMD EPYC 9755).", "the guest's own crystal, relaxed in r²SCAN, in our DFT code (4 atoms): 36 s on 8 vCPUs (AMD EPYC).", "the guest's own crystal, relaxed in r²SCAN+rVV10, in our DFT code (4 atoms): 31 s on 8 vCPUs (AMD EPYC).", "the guest's own crystal, relaxed in PBEsol, in our DFT code (4 atoms): 22 s on 8 vCPUs (AMD EPYC)."]}